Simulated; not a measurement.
{"formula": "Na3AlS3", "space_group": "P2_1/c", "property": "relaxed structure and formation energy", "method": {"name": "r²SCAN", "program": "dft", "known_error": "On compounds other than oxides and halides in our tests, it missed measured formation enthalpies by 0.06 eV per atom and volumes by 1.6% on average. Its competing phases and elements may have used any of our builds. Put on one zero, their energies agreed within 0.13 meV per atom in nine of ten, but about one magnetic run in fifty ended in another state."}, "notes": ["A learned potential took the relaxation's first steps, and DFT finished it. No distortion of lower symmetry was looked for, except any that an order of spins or orbitals brings, so the crystal may be unstable against one.", "The hull is built from a list of measured and predicted phases of these elements, in the same method. Most of those were relaxed by a learned potential and then loosely by DFT, which in a few left the potential's cell as it was.", "A label such as Na1 counts that element's sites, in the structure's order.", "The formation energy is relative to bcc Na, fcc Al and orthorhombic S₈.", "The gap in r²SCAN is typically 20 to 30% too narrow, by our tests."], "structure": {"cell": {"a": 7.156, "b": 6.866, "c": 14.49, "beta": 119.14}, "sites": [["Na", "4e", 0.0678, 0.0347, 0.2904], ["Na", "4e", 0.2689, 0.5091, 0.6136], ["Na", "4e", 0.3035, 0.0093, 0.6002], ["Al", "4e", 0.3366, 0.6384, 0.4192], ["S", "4e", 0.0542, 0.7476, 0.9263], ["S", "4e", 0.3438, 0.7362, 0.2752], ["S", "4e", 0.3528, 0.1963, 0.9307]], "relaxed_in": "r²SCAN", "before_relaxation": {"source": "a calculated one from the Materials Cloud three-dimensional crystals database, as copied in the data set Massive Atomic Diversity", "space_group": "P2_1/c", "cell": {"a": 7.135, "b": 6.871, "c": 14.476, "beta": 119.06}, "sites": [["Na", "4e", 0.0663, 0.0332, 0.2907], ["Na", "4e", 0.2676, 0.5085, 0.6134], ["Na", "4e", 0.3061, 0.0086, 0.6005], ["Al", "4e", 0.3372, 0.6386, 0.4197], ["S", "4e", 0.055, 0.7459, 0.9277], ["S", "4e", 0.3444, 0.7359, 0.2751], ["S", "4e", 0.3504, 0.196, 0.9303]]}}, "values": {"formation_energy_eV_per_atom": -1.404, "energy_above_hull_meV_per_atom": 0, "cohesive_energy_eV_per_atom": 3.64, "band_gap_eV": 3.83, "gap_is_direct": false, "least_direct_gap_eV": 3.96, "density_g_per_cm3": 2.05, "volume_Å3_per_atom": 22.21, "magnetic_order": "none", "dimensions_of_bonding": 3, "is_polar": false, "nearest_neighbours_Å": {"Al–S": 2.22, "Na–S": 2.76}, "neighbours": {"Na1": "6 S at 2.77 to 3.53 Å, 2 Al at 3.09 and 3.33 Å and 4 Na (1 at 3.51, 2 at 3.60 and 1 at 3.71 Å) [NaS₆ octahedron, uneven bonds, angles 67 to 104°]", "Na2": "6 S at 2.76 to 3.33 Å and 2 Al at 3.21 and 3.24 Å [NaS₆ octahedron, uneven bonds, angles 62 to 113°]", "Na3": "6 S (4 at 2.87 to 2.94 and 2 at 3.33 to 3.46 Å) and 2 Na at 3.45 and 3.46 Å [NaS₆ octahedron, uneven bonds, angles 71 to 101°]", "Al": "4 S (2 at 2.22, 1 at 2.26 and 1 at 2.30 Å) [AlS₄ tetrahedron, angles 97 to 113°]", "S1 and S2": "1 Al at 2.22 Å and 6 Na at 2.76 to 3.19 Å", "S3": "2 Al at 2.26 and 2.30 Å (83° apart) and 6 Na (1 at 2.77 and 5 at 3.30 to 3.53 Å)"}, "shortest_distances_of_other_pairs_Å": {"Al–Al": 3.04}, "lowest_mixture_of_other_formulas": [{"formula": "Na4Al2S5", "space_group": "P2_1/c", "share_of_atoms": 0.524, "formation_energy_eV_per_atom": -1.421, "structure_is_by_analogy": true}, {"formula": "Na5AlS4", "space_group": "Pbca", "share_of_atoms": 0.476, "formation_energy_eV_per_atom": -1.375, "structure_is_from": "OQMD"}], "energy_above_that_mixture_meV_per_atom": -5}, "notes_on_the_results": {"notes": ["Through its 6 S, Na1 shares faces with 2 Na and 1 Al, edges with 6 Na and 1 Al, and corners with 12 Na (Na–S–Na 106 to 157°) and 3 Al. Through its 6 S, Na2 shares faces with 2 Na and 2 Al, edges with 6 Na, and corners with 12 Na (Na–S–Na 106 to 151°) and 2 Al. Through its 6 S, Na3 shares faces with 2 Na, edges with 6 Na and 2 Al, and corners with 12 Na (Na–S–Na 109 to 157°) and 4 Al. Through its 4 S, Al shares faces with 3 Na, edges with 3 Na and 1 Al, and corners with 9 Na.", "Another structure of this formula, a measured one (COD 8104431) in space group P2_1/c too, lies 1 meV per atom above the crystal, which counts as a tie, and has nearly the same volume.", "The relaxed crystal is itself among the listed phases.", "No moments survive from a start with parallel spins.", "The band gap is indirect, from a point near k = (0.38, 0, −0.34) to Γ. The least direct gap lies at Γ. Here k is in the reciprocal axes of the conventional cell."]}, "run_times": {"relaxation_and_ground_state": ["The learned potential PET-MAD, first guess at the structure, which DFT may not use (28 atoms): 16 s on 4 vCPUs (AMD EPYC).", "r²SCAN single point, 2 runs (28 atoms): 10 s (18 k-points, spin-polarised) and 11 s (64 k-points) on 16 vCPUs (AMD EPYC).", "r²SCAN relaxation (28 atoms, 18 k-points, 4 steps): 10 s on 16 vCPUs (AMD EPYC).", "r²SCAN single point with band energies, 2 runs (28 atoms, 18 k-points): 14 s (bands at 31 k-points) and 21 s (bands at 67 k-points) on 16 vCPUs (AMD EPYC).", "Together these used 19 vCPU-minutes."]}}